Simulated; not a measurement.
{"material": "amorphous Ge₁O₁.₇₁N₀.₁₉ on Si", "family": "amorphous insulators on silicon, germanium and other cubic channels", "design": {"channel": "Si", "host": "Ge", "guest": null, "share": 0.1, "nitrogen": 0.1}, "what": "one periodic stack of amorphous Ge₁O₁.₇₁N₀.₁₉ and Si(001), with two interfaces", "formula": "Ge44N10O89Si88", "method": "A stack is periodic, with two abrupt interfaces on Si(001), and has no native oxide, interlayer, hydrogen or fixed charge. The insulator has just enough extra anions to take the electrons of the faces' cut bonds. The insulator was melted and quenched between the faces by the learned potential PET-MAD, with every mass set to 25 u, under restraints that keep the channel whole, its back bonds free of anions, the anions apart and the film unpolarised. Then r²SCAN relaxed it for up to about eight steps at one k-point, with the channel's inner planes held, and lined up the two sides by the potentials at their atoms. The insulator's edges are medians over 6 cells of the glass alone, which PET-MAD quenched and r²SCAN relaxed. They are from PBE0 with 1/ε∞ of exact exchange, in one snapshot of PET-MAD's zero-point and 300 K vibrations. The channel's edges are HSE06's at r²SCAN's lattice, with the valence edge raised as spin–orbit coupling raises r²SCAN's. The code is our DFT code, but for the channel's lattice and spin–orbit shift and the glass's ε∞, which are VASP's.", "check_against_measurements": {"summary": "This method failed its check, against internal photoemission from one group on 12 channels and photoemission from seven groups on silicon. Between channels, a change in the insulator's conduction edge over the channel's valence edge was 0.68 eV off (root mean square), where 0.5 was allowed and predicting no change gives 0.70. A change of insulator was 0.69 eV off for electrons, against 0.64, and 0.87 for holes, against 0.92. Without silica, both were about twice as far off as predicting no change. Against internal photoemission, the conduction edges of insulators other than silica lay 0.5 eV too low on silicon, on average, and 0.5 eV too high on germanium. Barriers for holes were 0.7 eV too high on average, and Al₂O₃'s and HfO₂'s on silicon 0.9 to 2.3 eV too high. Nine of the alloy channels weren't compared, SiGe among them. The channel's gap, which the barrier for electrons subtracts, is unchecked, as are the density, the permittivity and the bonds.", "properties": {}}, "caveats": ["The potential feels no long-range field, and it sets where the ions near the interface end up, and so the interface's dipole. Melting eight pairs again in r²SCAN moved their mean barriers by up to 0.7 eV, and the standard errors leave that out.", "A stack has a gap if r²SCAN gives it over 0.3 eV at its one k-point. The others are averaged in, and the mean is unsound if they are the majority.", "By our own rule, a cell is partly crystallised if its cations' strongest Bragg peak is over half a perfect crystal's. Glassy ones have 0.15 to 0.4 of it, and some lie between.", "The hybrid's gaps of these glasses can miss those of real films by about 2 eV either way. Silica's is 9.9 eV against a measured 8.9 (Afanas'ev and Stesmans, 2000)."], "this_stack": {"electron_barrier_ev": 0.866, "hole_barrier_ev": 3.853, "r2scan_gap_at_one_k_point_ev": 0.755}, "mean_of_all_stacks": {"electron_barrier_ev": null, "hole_barrier_ev": null, "percent_with_a_gap": 40.0}, "partly_crystallised": false, "strongest_bragg_peak_of_the_cations": 0.186, "mean_atom_of_the_channel_faces": {"bonds_to_insulator_anions": 2.125, "bonds_to_insulator_cations": 0.0, "bonds_along_the_face": 0.0, "share_with_under_four_bonds": 0.0}, "largest_force_left_ev_angstrom": 0.184, "quench_ps": 14.4, "structure_from_learned_potential": {"lattice_angstrom": [[10.88, 0.0, 0.0], [0.0, 10.88, 0.0], [0.0, 0.0, 33.204]], "sites_fractional": [["Si", 0.9782, 0.9777, 0.4142], ["Si", 0.2911, 0.2704, 0.4124], ["Si", 0.0225, 0.5608, 0.4189], ["Si", 0.2587, 0.7258, 0.4049], ["Si", 0.5247, 0.0181, 0.4108], ["Si", 0.7396, 0.2179, 0.4097], ["Si", 0.4814, 0.4794, 0.3977], ["Si", 0.7685, 0.7747, 0.4117], ["Si", 0.1308, 0.3557, 0.3725], ["Si", 0.3801, 0.1215, 0.3705], ["Si", 0.1322, 0.8772, 0.3733], ["Si", 0.3738, 0.6171, 0.3589], ["Si", 0.6389, 0.3681, 0.3684], ["Si", 0.8796, 0.1147, 0.3688], ["Si", 0.6247, 0.8728, 0.3702], ["Si", 0.88, 0.6356, 0.3716], ["Si", 0.0003, 0.2447, 0.3286], ["Si", 0.2497, 0.0019, 0.3297], ["Si", 0.0051, 0.7564, 0.3291], ["Si", 0.2386, 0.4909, 0.326], ["Si", 0.5035, 0.2484, 0.3281], ["Si", 0.7485, 0.9968, 0.3277], ["Si", 0.5038, 0.7522, 0.3265], ["Si", 0.7571, 0.5037, 0.3295], ["Si", 0.125, 0.125, 0.2867], ["Si", 0.375, 0.375, 0.2867], ["Si", 0.125, 0.625, 0.2867], ["Si", 0.375, 0.875, 0.2867], ["Si", 0.625, 0.125, 0.2867], ["Si", 0.875, 0.375, 0.2867], ["Si", 0.625, 0.625, 0.2867], ["Si", 0.875, 0.875, 0.2867], ["Si", 0.0, 0.0, 0.2457], ["Si", 0.25, 0.25, 0.2457], ["Si", 0.0, 0.5, 0.2457], ["Si", 0.25, 0.75, 0.2457], ["Si", 0.5, 0.0, 0.2457], ["Si", 0.75, 0.25, 0.2457], ["Si", 0.5, 0.5, 0.2457], ["Si", 0.75, 0.75, 0.2457], ["Si", 0.125, 0.375, 0.2048], ["Si", 0.375, 0.125, 0.2048], ["Si", 0.125, 0.875, 0.2048], ["Si", 0.375, 0.625, 0.2048], ["Si", 0.625, 0.375, 0.2048], ["Si", 0.875, 0.125, 0.2048], ["Si", 0.625, 0.875, 0.2048], ["Si", 0.875, 0.625, 0.2048], ["Si", 0.0, 0.25, 0.1638], ["Si", 0.25, 0.0, 0.1638], ["Si", 0.0, 0.75, 0.1638], ["Si", 0.25, 0.5, 0.1638], ["Si", 0.5, 0.25, 0.1638], ["Si", 0.75, 0.0, 0.1638], ["Si", 0.5, 0.75, 0.1638], ["Si", 0.75, 0.5, 0.1638], ["Si", 0.125, 0.125, 0.1229], ["Si", 0.375, 0.375, 0.1229], ["Si", 0.125, 0.625, 0.1229], ["Si", 0.375, 0.875, 0.1229], ["Si", 0.625, 0.125, 0.1229], ["Si", 0.875, 0.375, 0.1229], ["Si", 0.625, 0.625, 0.1229], ["Si", 0.875, 0.875, 0.1229], ["Si", 0.998, 0.0016, 0.0812], ["Si", 0.2452, 0.2574, 0.0825], ["Si", 0.9921, 0.505, 0.0808], ["Si", 0.2472, 0.7546, 0.0813], ["Si", 0.4954, 0.0073, 0.0815], ["Si", 0.7502, 0.2483, 0.0805], ["Si", 0.4994, 0.4966, 0.0839], ["Si", 0.7411, 0.7583, 0.0827], ["Si", 0.1242, 0.3857, 0.0406], ["Si", 0.3682, 0.133, 0.0417], ["Si", 0.1216, 0.8756, 0.0394], ["Si", 0.3591, 0.608, 0.0463], ["Si", 0.617, 0.3694, 0.0416], ["Si", 0.8755, 0.127, 0.0382], ["Si", 0.6247, 0.8917, 0.0403], ["Si", 0.8543, 0.6264, 0.0418], ["Si", 0.0226, 0.2385, 0.0014], ["Si", 0.2263, 0.0297, 0.0017], ["Si", 0.97, 0.7618, 0.0041], ["Si", 0.2664, 0.4871, 0.9971], ["Si", 0.4695, 0.2757, 0.9997], ["Si", 0.7767, 0.9815, 0.9951], ["Si", 0.5365, 0.7628, 0.993], ["Si", 0.6914, 0.5312, 0.0033], ["Ge", 0.8447, 0.4213, 0.7055], ["Ge", 0.2773, 0.919, 0.6326], ["O", 0.7749, 0.5785, 0.8817], ["O", 0.3248, 0.8767, 0.7741], ["Ge", 0.5848, 0.7987, 0.9054], ["Ge", 0.9605, 0.0873, 0.7544], ["O", 0.0103, 0.0333, 0.7072], ["O", 0.198, 0.8364, 0.6943], ["O", 0.0496, 0.5692, 0.6545], ["Ge", 0.7946, 0.8419, 0.6348], ["O", 0.7031, 0.8708, 0.8814], ["O", 0.762, 0.4685, 0.4561], ["O", 0.4185, 0.8387, 0.6515], ["O", 0.3454, 0.5309, 0.5947], ["O", 0.6747, 0.8976, 0.6632], ["O", 0.8828, 0.4451, 0.6024], ["Ge", 0.3286, 0.8524, 0.9361], ["Ge", 0.2749, 0.3839, 0.5864], ["O", 0.8534, 0.2028, 0.7438], ["O", 0.825, 0.9602, 0.5999], ["O", 0.8084, 0.8323, 0.5266], ["O", 0.4306, 0.8638, 0.524], ["O", 0.8196, 0.3052, 0.8928], ["Ge", 0.2195, 0.1939, 0.8715], ["Ge", 0.488, 0.8774, 0.7793], ["O", 0.6313, 0.022, 0.5369], ["Ge", 0.2265, 0.2171, 0.7754], ["Ge", 0.2258, 0.7808, 0.7464], ["O", 0.6778, 0.5311, 0.8065], ["O", 0.3897, 0.3818, 0.4204], ["O", 0.5388, 0.1341, 0.8777], ["O", 0.5614, 0.5348, 0.5074], ["O", 0.3294, 0.2596, 0.904], ["Ge", 0.8088, 0.321, 0.8411], ["Ge", 0.8868, 0.4855, 0.4909], ["O", 0.2262, 0.5518, 0.9551], ["O", 0.5249, 0.7423, 0.806], ["O", 0.9428, 0.3432, 0.5072], ["N", 0.0803, 0.2929, 0.8761], ["O", 0.9462, 0.3378, 0.6749], ["O", 0.0536, 0.9074, 0.5386], ["Ge", 0.2678, 0.5028, 0.7857], ["Ge", 0.4508, 0.1747, 0.7167], ["O", 0.1545, 0.6263, 0.418], ["Ge", 0.4907, 0.2573, 0.9067], ["O", 0.2746, 0.3532, 0.535], ["O", 0.0793, 0.1548, 0.7816], ["O", 0.5355, 0.583, 0.7373], ["O", 0.4996, 0.9754, 0.457], ["Ge", 0.6466, 0.5812, 0.4644], ["O", 0.8718, 0.876, 0.4252], ["O", 0.5392, 0.6434, 0.8984], ["Ge", 0.5372, 0.591, 0.7897], ["Ge", 0.1191, 0.6459, 0.9299], ["O", 0.4398, 0.3348, 0.7113], ["O", 0.5313, 0.5176, 0.6618], ["O", 0.8937, 0.9708, 0.7841], ["Ge", 0.4969, 0.0042, 0.5089], ["O", 0.0936, 0.8562, 0.8324], ["O", 0.8798, 0.8732, 0.99], ["O", 0.3689, 0.3821, 0.9871], ["N", 0.6273, 0.4699, 0.5922], ["Ge", 0.7581, 0.5418, 0.6164], ["O", 0.6933, 0.3045, 0.5281], ["N", 0.058, 0.7957, 0.7524], ["O", 0.7156, 0.7235, 0.4553], ["O", 0.5525, 0.9901, 0.8105], ["O", 0.2481, 0.2288, 0.4573], ["Ge", 0.5511, 0.4505, 0.7086], ["Ge", 0.2762, 0.2135, 0.5087], ["O", 0.5689, 0.3913, 0.8904], ["O", 0.7058, 0.5011, 0.9555], ["O", 0.289, 0.211, 0.8239], ["O", 0.125, 0.1344, 0.989], ["Ge", 0.7814, 0.976, 0.5486], ["O", 0.346, 0.7535, 0.4443], ["O", 0.5284, 0.2283, 0.9573], ["Ge", 0.0383, 0.8756, 0.7036], ["N", 0.9176, 0.7998, 0.6741], ["O", 0.9521, 0.0867, 0.916], ["O", 0.3938, 0.7665, 0.977], ["O", 0.2671, 0.6261, 0.7517], ["O", 0.9924, 0.5768, 0.4671], ["O", 0.445, 0.8785, 0.9012], ["N", 0.8019, 0.5598, 0.531], ["Ge", 0.935, 0.6375, 0.6841], ["O", 0.0102, 0.6748, 0.9669], ["O", 0.8685, 0.0994, 0.5295], ["O", 0.8003, 0.217, 0.4543], ["Ge", 0.8224, 0.2348, 0.5053], ["Ge", 0.8116, 0.5861, 0.8304], ["Ge", 0.5245, 0.9189, 0.68], ["Ge", 0.132, 0.7764, 0.5581], ["N", 0.6936, 0.2442, 0.8127], ["O", 0.0393, 0.4167, 0.4075], ["O", 0.6298, 0.7929, 0.9564], ["O", 0.0393, 0.559, 0.8943], ["O", 0.9249, 0.5466, 0.7292], ["O", 0.1863, 0.0393, 0.883], ["N", 0.1882, 0.7918, 0.9136], ["O", 0.2118, 0.7933, 0.6026], ["Ge", 0.8212, 0.9801, 0.9026], ["Ge", 0.6656, 0.4599, 0.5394], ["O", 0.0119, 0.0383, 0.4581], ["O", 0.401, 0.3139, 0.6134], ["O", 0.7423, 0.0193, 0.949], ["O", 0.1329, 0.3533, 0.61], ["O", 0.9419, 0.8685, 0.8969], ["Ge", 0.0944, 0.9038, 0.8834], ["Ge", 0.011, 0.4244, 0.6336], ["O", 0.4775, 0.0764, 0.6765], ["O", 0.4151, 0.1388, 0.5198], ["N", 0.6966, 0.3731, 0.7232], ["O", 0.1718, 0.5231, 0.8274], ["O", 0.9753, 0.3075, 0.9603], ["Ge", 0.059, 0.45, 0.8559], ["Ge", 0.313, 0.8149, 0.4911], ["Ge", 0.4779, 0.4593, 0.616], ["O", 0.7887, 0.5504, 0.6702], ["O", 0.8655, 0.7242, 0.8121], ["Ge", 0.8527, 0.7024, 0.554], ["O", 0.3134, 0.1331, 0.7407], ["O", 0.5471, 0.8762, 0.7308], ["O", 0.2224, 0.7148, 0.5192], ["O", 0.7865, 0.0734, 0.859], ["Ge", 0.6445, 0.5241, 0.9074], ["O", 0.5667, 0.6214, 0.0072], ["O", 0.5339, 0.5817, 0.4286], ["Ge", 0.9602, 0.2428, 0.9122], ["Ge", 0.7016, 0.2411, 0.7574], ["O", 0.2348, 0.9501, 0.478], ["O", 0.5784, 0.1458, 0.748], ["Ge", 0.6384, 0.0938, 0.8389], ["O", 0.0085, 0.6749, 0.564], ["Ge", 0.9752, 0.8346, 0.7979], ["O", 0.4179, 0.4931, 0.8057], ["N", 0.775, 0.7036, 0.6038], ["O", 0.6213, 0.1297, 0.4161], ["Ge", 0.101, 0.0072, 0.5005], ["N", 0.9116, 0.4448, 0.8252], ["O", 0.2166, 0.3716, 0.7604], ["O", 0.1456, 0.1386, 0.5269], ["O", 0.2966, 0.9907, 0.9605]]}, "structure_after_r2scan": {"lattice_angstrom": [[10.88, 0.0, 0.0], [0.0, 10.88, 0.0], [0.0, 0.0, 33.204]], "sites_fractional": [["Si", 0.9797, 0.9768, 0.4132], ["Si", 0.2909, 0.2731, 0.4108], ["Si", 0.0214, 0.5609, 0.4174], ["Si", 0.2589, 0.725, 0.404], ["Si", 0.5267, 0.0204, 0.4099], ["Si", 0.741, 0.2174, 0.4094], ["Si", 0.4828, 0.4795, 0.3968], ["Si", 0.77, 0.7749, 0.4111], ["Si", 0.13, 0.3563, 0.3717], ["Si", 0.3806, 0.1223, 0.3702], ["Si", 0.1341, 0.8778, 0.3733], ["Si", 0.3754, 0.6173, 0.3582], ["Si", 0.6405, 0.3678, 0.3687], ["Si", 0.881, 0.1149, 0.3686], ["Si", 0.6255, 0.8734, 0.3702], ["Si", 0.8784, 0.6356, 0.3707], ["Si", 0.0006, 0.2454, 0.328], ["Si", 0.2505, 0.0022, 0.3292], ["Si", 0.0057, 0.7567, 0.3289], ["Si", 0.2381, 0.4907, 0.3259], ["Si", 0.5046, 0.2493, 0.3279], ["Si", 0.7491, 0.9973, 0.3275], ["Si", 0.5046, 0.7532, 0.3261], ["Si", 0.7566, 0.5031, 0.329], ["Si", 0.125, 0.125, 0.2867], ["Si", 0.375, 0.375, 0.2867], ["Si", 0.125, 0.625, 0.2867], ["Si", 0.375, 0.875, 0.2867], ["Si", 0.625, 0.125, 0.2867], ["Si", 0.875, 0.375, 0.2867], ["Si", 0.625, 0.625, 0.2867], ["Si", 0.875, 0.875, 0.2867], ["Si", 0.0, 0.0, 0.2457], ["Si", 0.25, 0.25, 0.2457], ["Si", 0.0, 0.5, 0.2457], ["Si", 0.25, 0.75, 0.2457], ["Si", 0.5, 0.0, 0.2457], ["Si", 0.75, 0.25, 0.2457], ["Si", 0.5, 0.5, 0.2457], ["Si", 0.75, 0.75, 0.2457], ["Si", 0.125, 0.375, 0.2048], ["Si", 0.375, 0.125, 0.2048], ["Si", 0.125, 0.875, 0.2048], ["Si", 0.375, 0.625, 0.2048], ["Si", 0.625, 0.375, 0.2048], ["Si", 0.875, 0.125, 0.2048], ["Si", 0.625, 0.875, 0.2048], ["Si", 0.875, 0.625, 0.2048], ["Si", 0.0, 0.25, 0.1638], ["Si", 0.25, 0.0, 0.1638], ["Si", 0.0, 0.75, 0.1638], ["Si", 0.25, 0.5, 0.1638], ["Si", 0.5, 0.25, 0.1638], ["Si", 0.75, 0.0, 0.1638], ["Si", 0.5, 0.75, 0.1638], ["Si", 0.75, 0.5, 0.1638], ["Si", 0.125, 0.125, 0.1229], ["Si", 0.375, 0.375, 0.1229], ["Si", 0.125, 0.625, 0.1229], ["Si", 0.375, 0.875, 0.1229], ["Si", 0.625, 0.125, 0.1229], ["Si", 0.875, 0.375, 0.1229], ["Si", 0.625, 0.625, 0.1229], ["Si", 0.875, 0.875, 0.1229], ["Si", 0.9996, 0.9999, 0.081], ["Si", 0.2449, 0.2581, 0.0823], ["Si", 0.9917, 0.505, 0.0802], ["Si", 0.2507, 0.7544, 0.0804], ["Si", 0.4953, 0.0073, 0.0815], ["Si", 0.7525, 0.2462, 0.0807], ["Si", 0.5031, 0.4929, 0.0845], ["Si", 0.7412, 0.7577, 0.0824], ["Si", 0.1229, 0.3844, 0.0395], ["Si", 0.3678, 0.133, 0.0416], ["Si", 0.1233, 0.8744, 0.0384], ["Si", 0.3653, 0.6038, 0.0461], ["Si", 0.6184, 0.3656, 0.0417], ["Si", 0.8758, 0.1238, 0.038], ["Si", 0.6248, 0.892, 0.0402], ["Si", 0.8518, 0.6252, 0.0408], ["Si", 0.0205, 0.2359, 0.0009], ["Si", 0.226, 0.0319, 0.0012], ["Si", 0.9697, 0.7615, 0.0039], ["Si", 0.2696, 0.4846, 0.9967], ["Si", 0.4711, 0.2733, 0.9996], ["Si", 0.7767, 0.9789, 0.9948], ["Si", 0.5359, 0.7636, 0.9932], ["Si", 0.684, 0.5307, 0.0034], ["Ge", 0.8709, 0.3809, 0.7109], ["Ge", 0.2639, 0.9084, 0.6387], ["O", 0.7752, 0.5754, 0.8821], ["O", 0.3193, 0.8717, 0.7751], ["Ge", 0.5871, 0.7901, 0.9055], ["Ge", 0.9707, 0.0943, 0.7565], ["O", 0.9933, 0.0259, 0.7084], ["O", 0.1859, 0.8282, 0.6972], ["O", 0.0431, 0.5655, 0.6505], ["Ge", 0.793, 0.8345, 0.6362], ["O", 0.7061, 0.8616, 0.8825], ["O", 0.7636, 0.4691, 0.4542], ["O", 0.4094, 0.8299, 0.652], ["O", 0.3464, 0.5309, 0.5943], ["O", 0.6656, 0.8873, 0.6615], ["O", 0.8764, 0.4398, 0.6], ["Ge", 0.3302, 0.8552, 0.9365], ["Ge", 0.276, 0.3851, 0.5846], ["O", 0.8752, 0.2272, 0.7428], ["O", 0.8233, 0.9559, 0.6013], ["O", 0.8082, 0.835, 0.527], ["O", 0.431, 0.8653, 0.5228], ["O", 0.8251, 0.306, 0.8861], ["Ge", 0.2189, 0.1976, 0.8758], ["Ge", 0.4826, 0.8774, 0.7798], ["O", 0.6317, 0.0231, 0.5368], ["Ge", 0.2505, 0.2141, 0.7786], ["Ge", 0.2167, 0.7743, 0.75], ["O", 0.6922, 0.5342, 0.8036], ["O", 0.3894, 0.3839, 0.4196], ["O", 0.5333, 0.1312, 0.8768], ["O", 0.5618, 0.5341, 0.5056], ["O", 0.3318, 0.2536, 0.9087], ["Ge", 0.8662, 0.2708, 0.8323], ["Ge", 0.8869, 0.4868, 0.4897], ["O", 0.2312, 0.5528, 0.9552], ["O", 0.5295, 0.7433, 0.8047], ["O", 0.942, 0.3446, 0.5065], ["N", 0.0864, 0.2995, 0.8813], ["O", 0.9568, 0.324, 0.6703], ["O", 0.0553, 0.9111, 0.5383], ["Ge", 0.28, 0.4985, 0.789], ["Ge", 0.4723, 0.1658, 0.716], ["O", 0.1543, 0.6244, 0.4155], ["Ge", 0.4926, 0.252, 0.9078], ["O", 0.2817, 0.3546, 0.5331], ["O", 0.11, 0.1387, 0.7756], ["O", 0.5436, 0.5796, 0.7363], ["O", 0.5015, 0.9733, 0.456], ["Ge", 0.6483, 0.5814, 0.4632], ["O", 0.8746, 0.8746, 0.4245], ["O", 0.5404, 0.6373, 0.8968], ["Ge", 0.5513, 0.5919, 0.7891], ["Ge", 0.1229, 0.6485, 0.9306], ["O", 0.4599, 0.3255, 0.7101], ["O", 0.5359, 0.5125, 0.6615], ["O", 0.8968, 0.9807, 0.7856], ["Ge", 0.499, 0.0047, 0.5079], ["O", 0.0924, 0.8637, 0.8339], ["O", 0.8805, 0.8716, 0.9886], ["O", 0.3729, 0.381, 0.9863], ["N", 0.6252, 0.4729, 0.5911], ["Ge", 0.7565, 0.5386, 0.6174], ["O", 0.6922, 0.3069, 0.5266], ["N", 0.0495, 0.7931, 0.7561], ["O", 0.7166, 0.7247, 0.4546], ["O", 0.5431, 0.9994, 0.807], ["O", 0.2481, 0.2293, 0.4556], ["Ge", 0.5675, 0.4472, 0.7084], ["Ge", 0.279, 0.2152, 0.5068], ["O", 0.5605, 0.3887, 0.8913], ["O", 0.6961, 0.5001, 0.956], ["O", 0.2938, 0.2119, 0.8287], ["O", 0.1239, 0.1339, 0.9871], ["Ge", 0.7813, 0.977, 0.5501], ["O", 0.3446, 0.751, 0.4438], ["O", 0.5336, 0.2227, 0.9583], ["Ge", 0.025, 0.8683, 0.7074], ["N", 0.9117, 0.7871, 0.6762], ["O", 0.9462, 0.0883, 0.9153], ["O", 0.3926, 0.7685, 0.9779], ["O", 0.2621, 0.6212, 0.7547], ["O", 0.993, 0.5771, 0.4656], ["O", 0.4483, 0.8737, 0.902], ["N", 0.7992, 0.5632, 0.5287], ["Ge", 0.9297, 0.6208, 0.6838], ["O", 0.0133, 0.6723, 0.9678], ["O", 0.8673, 0.1012, 0.5305], ["O", 0.8045, 0.2165, 0.4537], ["Ge", 0.822, 0.2356, 0.5051], ["Ge", 0.8241, 0.5767, 0.8316], ["Ge", 0.5173, 0.91, 0.68], ["Ge", 0.1297, 0.778, 0.5579], ["N", 0.6905, 0.2418, 0.8108], ["O", 0.0369, 0.4164, 0.4062], ["O", 0.6311, 0.7815, 0.9568], ["O", 0.0454, 0.5696, 0.8934], ["O", 0.9407, 0.5226, 0.7269], ["O", 0.187, 0.041, 0.8852], ["N", 0.1879, 0.7969, 0.9154], ["O", 0.2028, 0.7928, 0.6034], ["Ge", 0.8168, 0.9792, 0.9023], ["Ge", 0.6651, 0.462, 0.5388], ["O", 0.0118, 0.0391, 0.4572], ["O", 0.4, 0.3131, 0.6118], ["O", 0.7373, 0.0162, 0.9492], ["O", 0.1292, 0.3562, 0.604], ["O", 0.9406, 0.8693, 0.8976], ["Ge", 0.0925, 0.9086, 0.8854], ["Ge", 0.0074, 0.4204, 0.6301], ["O", 0.4652, 0.0652, 0.6752], ["O", 0.4184, 0.1408, 0.5174], ["N", 0.709, 0.3687, 0.7227], ["O", 0.1984, 0.5089, 0.8334], ["O", 0.9646, 0.3051, 0.9614], ["Ge", 0.0644, 0.4526, 0.857], ["Ge", 0.3128, 0.8147, 0.4906], ["Ge", 0.478, 0.4577, 0.616], ["O", 0.788, 0.5423, 0.6697], ["O", 0.859, 0.7292, 0.8155], ["Ge", 0.8499, 0.7023, 0.5537], ["O", 0.3531, 0.1293, 0.7491], ["O", 0.5372, 0.8696, 0.7304], ["O", 0.2226, 0.7168, 0.5195], ["O", 0.7762, 0.0651, 0.8582], ["Ge", 0.6456, 0.5166, 0.9059], ["O", 0.5556, 0.6205, 0.0089], ["O", 0.5363, 0.583, 0.4271], ["Ge", 0.9514, 0.2467, 0.9119], ["Ge", 0.705, 0.2391, 0.758], ["O", 0.2346, 0.9492, 0.4765], ["O", 0.6189, 0.1258, 0.7342], ["Ge", 0.6332, 0.1017, 0.8368], ["O", 0.0068, 0.6752, 0.561], ["Ge", 0.9679, 0.8382, 0.8019], ["O", 0.4334, 0.493, 0.8048], ["N", 0.7758, 0.7, 0.6034], ["O", 0.6198, 0.1342, 0.4172], ["Ge", 0.1024, 0.0084, 0.4995], ["N", 0.9304, 0.4503, 0.8239], ["O", 0.2371, 0.3663, 0.7619], ["O", 0.1486, 0.1403, 0.5251], ["O", 0.3017, 0.9945, 0.9608]]}, "definitions": "The barrier for holes is the channel's valence edge less the insulator's, and that for electrons is the insulator's conduction edge less the channel's. By our own rule, the glass's valence edge passes over one filled level for every 20 anions, which in oxides usually puts it 0.2 to 0.7 eV under the highest, and with nitrogen can put it further. Its conduction edge passes over up to as many empty levels that are spread over fewer than ten atoms.", "notes_on_the_results": {"why_null": "Most of this design's stacks have no gap, so charge can cross their interfaces and pin the line-up. The mean barriers are left null, as are those of each stack with no gap."}, "run_times": ["r²SCAN and HSE06 on the channel's crystal in our DFT code (8 atoms): 26 s on 16 vCPUs (Intel Xeon).", "melt, quench and vibrations of the glass with PET-MAD, 6 runs (116 atoms): 1,190 to 2,680 s each on 4 vCPUs (AMD EPYC, Intel Xeon).", "r²SCAN relaxation of the glass in our DFT code, 6 runs (116 atoms): 173 to 667 s each on 16 vCPUs (AMD EPYC).", "levels of the glass in our DFT code, once with HSE06 and twice with dielectric-dependent PBE0, 6 runs (116 atoms): 464 to 934 s each on 16 vCPUs (AMD EPYC).", "melt and quench of the insulator on the channel with PET-MAD, 10 runs (231 atoms): 1,134 to 1,580 s each on 16 vCPUs (AMD EPYC).", "r²SCAN relaxation of the stack in our DFT code, 10 runs (231 atoms): 159 to 638 s each on 16 vCPUs (AMD EPYC, Intel Xeon)."]}